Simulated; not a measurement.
{"fragment": "MoO2Cl2", "formula": "MoO2Cl2", "covered_by": "Cl*, 8 in the cell, or 7.2 a nm²", "face": "Mo(321)", "about": "Part of a network of reactions for the thermal atomic layer deposition of Mo on itself. The slab was cut from the crystal at rev-vdW-DF2's lattice (a = 3.149 Å), and is 8.2 Å thick, with its lowest 45% of atoms held. It has narrow (110) terraces, between close-packed steps. In rev-vdW-DF2's tests of this slab with Cl, CO and an adatom, a finer k-mesh than the energies' moved an energy of adsorption by up to 0.02 eV (0.9%), a wider cell (where the site was the same) by 0.010 eV (0.5%), and more held layers by 0.007 eV (0.4%), where the percentages are of those energies' mean size.", "method": "Plane-wave PAW DFT in our DFT code. rev-vdW-DF2 made the structures and vibrations, from starts that learned potentials proposed, and r²SCAN+rVV10, optB88-vdW and RPBE are single points on those structures. optB88-vdW is close kin to rev-vdW-DF2, so their agreement shows little. RPBE has no dispersion, so it binds large fragments too weakly, to the slab and to each other. A star marks what is adsorbed. Energies are electronic, with no zero-point energy unless they say so. PET-MAD ran with D3 dispersion. The slab is Mo66, with its lowest 30 atoms held, in a cell of 1.11 nm² by 22.5 Å, with a dipole correction. Its k-mesh is 2×2 shifted for structures and 3×3 for energies, which are extrapolated from a Gaussian smearing of 0.2 eV. Each energy had a search for lower electronic states. rev-vdW-DF2's also tested for a magnet, and the other methods have spin only where it found one. In a bond or a structure the slab's atoms are marked (s) and the layer's (l), and z is from the slab's highest atom under the layer alone. Atoms count as bonded within 1.22 times the sum of their covalent radii plus 0.1 Å, and hollows of different stacking aren't told apart. Wavenumbers are with the slab held still, so by the reduced mass the stretch of a bond to one of its atoms is too low, by up to about half where that atom is much the lighter. The layer is held still too, so the stretch of a heavy atom's bond to one of its light atoms can be several times too low. The layer's copies are spectators, and whatever the equation names is added to them. Every structure has that same count, which stay whole on the slab but are arranged anew, and its energy is taken against the layer alone, as its own search arranged it, which needn't be the lowest way. What is added can squeeze the spectators into the rest of a small cell, which can cost more than on a wide face at this coverage. Only a metal atom that is added, bare or in a complex, may bond to spectators, and not if one of its ligands is their like. Any other bond to one counts as another species, and so as another step. Whether such a layer would form, or last at a process's temperature, isn't tested here.", "the_layer_alone_in_rev-vdW-DF2": {"copies_by_their_bonds": {"Cl to 2 Mo": 5, "Cl to 3 Mo": 3}}, "known_errors": ["Against 9 binding energies of H, O and small molecules on Ru, Rh and Ir, derived from measurements, the mean absolute error was 0.33 eV (29% of the mean size) in rev-vdW-DF2, 0.49 (43%) in r²SCAN+rVV10, 0.33 (29%) in optB88-vdW and 0.29 (25%) in RPBE. In rev-vdW-DF2, all of them were too strong. RPBE's error is mostly that of NH₃ and two alkanes, which it binds too weakly or not at all. In rev-vdW-DF2, 7 differences between them of over 0.2 eV (0.61 on average) were 25% off, and 100% had the right sign. So rev-vdW-DF2 missed our pass mark (0.2 eV and 25%, with differences under 50% off and 85% right in sign). Trends between faces are barely tested. No measured case had a halogen, a precursor or a large ligand, or was on Mo or a compound.", "In all 26 whole reactions that were checked against tabulated enthalpies (of metal halides, carbonyls and RuO₄), all four methods put the way from the gaseous precursor to the film too far uphill, by a mean 1.6 to 1.9 eV a molecule (47% to 57% of the mean size). Their spread doesn't show this error, and how it's shared among the steps is unknown.", "That check is of clean faces. Among spectators only two values were checked, water's binding among O on Ru and CO's barrier to burning among O on Rh (with 0.44 of a layer, against the measured 0.5), and the mean absolute error was 0.18 eV (20% of the mean size) in rev-vdW-DF2, 0.33 (37%) in r²SCAN+rVV10, 0.18 (21%) in optB88-vdW and 0.27 (30%) in RPBE. These are too few for a pass.", "A lower arrangement may exist. A fragment that is no step's reactant has seldom had such a start.", "Of 161 random states and tops on covered faces, a search twice as long from another seed found one lower by over 0.1 eV for 29 (18%), by 1.12 eV at most, and only a higher one for 25. It found one for 1 of the 2 that had none.", "In 14 random cases with no spin in the narrower cells, VASP's r²SCAN+rVV10 gave the saddles' heights over their two ends within 0.008 eV of this program's on average (1.0% of their mean size), and 0.04 eV at worst."], "search": "The learned potential PET-MAD relaxed 56 starts, and then 32 changes to the lowest. The starts brought the free molecule down onto the layer or into a hole in it, or took its poses from the clean face, so a lower form may lie behind a barrier. Some were set aside, as it bonded to a spectator (4 starts). Another learned potential relaxed the lowest again. DFT relaxed 5 of the proposed structures.", "reaction": "MoO2Cl2(g) → MoO2Cl2*", "its_energy_eV": {"covered": {"rev-vdW-DF2": -3.41, "r²SCAN+rVV10": -3.92, "optB88-vdW": -3.16, "RPBE": -0.41, "range": "3.51 eV, 129% of their mean size (0.76 eV without RPBE)", "signs": "agree"}, "clean": {"rev-vdW-DF2": -6.17, "r²SCAN+rVV10": -6.82, "optB88-vdW": -6.09, "RPBE": -4.15}}, "rise_from_the_clean_face_eV": {"rev-vdW-DF2": 2.76, "r²SCAN+rVV10": 2.9, "optB88-vdW": 2.94, "RPBE": 3.74, "range": "0.98 eV, 32% of their mean size (0.18 eV without RPBE)", "signs": "agree"}, "entrance": {"about": "A rough estimate of what it costs to get through the layer. PET-MAD pressed the molecule through the layer onto the slab and lifted it off in several ways, and DFT relaxed only the highest point of the lowest one or two, with the height of its centre held and springs that keep its bonds from stretching far, which can raise it. A point whose layer then moved by over 0.8 Å is passed over, so the easiest way in may be lower. It lay 2.7 Å from the slab. That is no saddle, it includes any rearranging of the layer, and the factor has no entropy.", "above_the_free_molecule_eV": {"rev-vdW-DF2": 0.11, "r²SCAN+rVV10": 0.09, "optB88-vdW": 0.03, "RPBE": 0.87, "range": "0.84 eV, 305% of their mean size (0.08 eV without RPBE)", "signs": "too near zero to tell"}, "°C": [200, 300, 400], "log10_Boltzmann_factor": {"rev-vdW-DF2": [-1.2, -1.0, -0.8], "r²SCAN+rVV10": [-1.0, -0.8, -0.7], "optB88-vdW": [-0.4, -0.3, -0.3], "RPBE": [-9.3, -7.7, -6.5], "range": [8.9, 7.4, 6.2], "range_without_RPBE": [0.8, 0.7, 0.5]}}, "in_rev-vdW-DF2": {"bonded": "Mo to 6 Mo; Cl to 2 Mo; Cl to 1 Mo; O to 2 Mo; O to 3 Mo", "bonded_on_the_clean_face": "Mo to 6 Mo; Cl to 1 Mo; Cl to 2 Mo; O to 2 Mo (×2)", "bonds_to_the_slab_Å": {"Mo1–Mo(s)": [2.52, 2.61, 2.76, 3.18, 3.18, 3.28], "Cl2–Mo(s)": [2.56, 2.98], "Cl3–Mo(s)": [2.46], "O4–Mo(s)": [2.03, 2.06], "O5–Mo(s)": [2.12, 2.14, 2.19]}, "own_bonds_Å": {"Mo1–Cl2": 2.37, "Mo1–Cl3": 2.48, "Mo1–O4": 1.97, "Mo1–O5": 2.09}, "bader_charge_e": -2.01, "bader_charges_e": {"Mo1": 1.14, "Cl2": -0.53, "Cl3": -0.54, "O4": -1.0, "O5": -1.07}, "work_function_eV": {"the_layer_alone": 5.08, "with_it": 5.17}, "wavenumbers_cm-1": "80 125 146 172 184 190 214 277 333 352 391 408 451 462 584", "to_the_nearest_spectators_Å": ["O5–Cl(l) 2.88", "O4–Cl(l) 2.98", "Cl2–Cl(l) 3.02"], "structure_Å": "Mo1 0.00 0.00 0.69; Cl2 0.45 2.18 1.52; Cl3 2.28 -0.49 1.54; O4 -0.66 -1.74 1.34; O5 -1.96 0.71 0.52; Mo(s) 0.05 -0.61 -1.75; Mo(s) -1.93 1.17 -1.55; Mo(s) 1.06 1.94 -0.96; Mo(s) 2.93 -0.02 -0.78; Mo(s) -0.05 -3.09 -0.04; Mo(s) -2.11 -1.34 -0.06; Mo(s) 1.87 4.21 -0.13; Mo(s) -4.09 0.51 0.03; Cl(l) -3.63 -1.20 1.90; Cl(l) -1.77 -4.50 1.30; Cl(l) 1.04 5.10 1.98"}, "doubts": ["Some of these results are doubtful; see the notes after them."], "notes_on_the_results": {"doubts": ["In rev-vdW-DF2 2 of 5 starts of MoO2Cl2* on the clean face didn't stay as they were. The lowest of those became MoO2Cl* + Cl*, 0.04 eV above the given state, which may be short-lived.", "On PET-MAD 71 of 112 starts of MoO2Cl2* on the clean face broke up, so it may split as it lands. Its state is only the lowest that stayed whole."]}, "run_times": ["a search for a fragment's layers with the learned potential PET-MAD (84 atoms): 1,745 s on 16 vCPUs (AMD EPYC).", "anneals by molecular dynamics, and relaxations with a learned potential, and not DFT (74 atoms): 164 s on one shared H100.", "relaxations with a learned potential, and not DFT, 2 runs (74 to 79 atoms): 1 s each on one shared H100.", "rev-vdW-DF2 relaxation of a slab in our DFT code, 10 runs (74 to 79 atoms): 88 to 393 s each on 16 vCPUs (AMD EPYC, Intel Xeon).", "rev-vdW-DF2 single point on a slab in our DFT code, with a search for lower electronic states, 7 runs (74 to 79 atoms): 44 to 1,236 s each on 16 vCPUs (AMD EPYC, Intel Xeon).", "a search for a fragment's poses with the learned potential PET-MAD (71 atoms): 1,228 s on 16 vCPUs (AMD EPYC).", "a search for a fragment's poses among spectators with the learned potential PET-MAD (79 atoms): 685 s on 16 vCPUs (Intel Xeon).", "r²SCAN+rVV10 single point on a slab in our DFT code, with a search for lower electronic states, 4 runs (74 to 79 atoms): 143 to 398 s each on 16 vCPUs (AMD EPYC, Intel Xeon).", "optB88-vdW single point on a slab in our DFT code, with a search for lower electronic states, 4 runs (74 to 79 atoms): 56 to 83 s each on 16 vCPUs (AMD EPYC, Intel Xeon).", "RPBE single point on a slab in our DFT code, with a search for lower electronic states, 4 runs (74 to 79 atoms): 41 to 176 s each on 16 vCPUs (AMD EPYC, Intel Xeon).", "rev-vdW-DF2 force constants of an adsorbate by finite differences in our DFT code (79 atoms): 342 s on 16 vCPUs (AMD EPYC).", "rev-vdW-DF2 relaxation with a molecule's height held in our DFT code, with the learned potential PET-MAD choosing the steps, 2 runs (79 atoms): 204 to 221 s each on 16 vCPUs (AMD EPYC)."]}